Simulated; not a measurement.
{"formula": "LaBiSe3", "space_group": "P2_1/m", "property": "Bader charges", "method": {"name": "r²SCAN+rVV10, with Bader's analysis of the density", "program": "our DFT code", "known_error": "In our tests on over 100 crystals, our DFT code's and VASP's mean charges of an element differed by 0.01 e in the median, and by about 0.3 e at most, in perchlorates, where our DFT code's match a calculation with all the electrons."}, "notes": ["Sites are numbered by element in the order of the structure's list, and are given only where an element's atoms differ by 0.05 e or more.", "A Bader charge is not an oxidation state: in a salt it's usually smaller, and in an alloy it also counts how the atoms share the space.", "Our own script averages the atoms' charges, and gives any maximum of the density on a bond between two like atoms of a non-metal or metalloid to those atoms.", "The values leave out spin–orbit coupling.", "The remaining notes are on the crystal's structure and ground state.", "Without spin–orbit coupling, the gap in r²SCAN+rVV10 of a compound of Pb, Bi or Po can be far wider than the real one, as it is in PbTe and Bi₂Te₃.", "With spin–orbit coupling a gap in r²SCAN+rVV10 is usually too narrow, so it needn't be nearer the real one than the gap without."], "structure": {"cell": {"a": 8.231, "b": 4.204, "c": 8.463, "beta": 93.28}, "sites": [["La", "2e", 0.1234, 0.25, 0.2831], ["Bi", "2e", 0.6529, 0.25, 0.1642], ["Se", "2e", 0.1173, 0.25, 0.899], ["Se", "2e", 0.611, 0.25, 0.821], ["Se", "2e", 0.8148, 0.25, 0.4718]], "relaxed_in": "r²SCAN+rVV10", "starting_structure": "a calculated one from the Alexandria database"}, "values": {"mean_charges_e": {"La": 1.84, "Bi": 1.18, "Se": -1.0}, "charges_of_unlike_sites_e": {"Se1": -0.96, "Se2": -0.97, "Se3": -1.08}, "mean_basin_volumes_Å3": {"La": 22.0, "Bi": 24.2, "Se": 32.9}}, "ground_state": {"method": "r²SCAN+rVV10", "program": "our DFT code", "energy_above_hull_meV_per_atom": 43, "magnetic_order": "none"}, "notes_on_the_results": {"notes": ["The remaining notes are on the crystal's structure and ground state.", "Another structure of this formula, one from Alexandria in space group Pnma, lies 22 meV per atom below the crystal."]}, "run_times": {"this_property": ["Our DFT code, r²SCAN+rVV10 single point with Bader charges (10 atoms, 144 k-points): 13 s on 16 vCPUs (AMD EPYC)."]}}